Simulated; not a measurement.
{"formula": "Bi3SbTe6", "space_group": "R-3m", "property": "Seebeck coefficient against doping and temperature", "of": {"carriers": "holes"}, "method": {"name": "Boltzmann equation at a constant relaxation time, on HSE06's bands with spin–orbit coupling, as our own script fitted them to its levels and r²SCAN's", "program": "The DFT code and BoltzTraP2 26.3.1", "known_error": "In our tests on five undoped semimetals at 300 K, it had the wrong sign in two, and missed the measured coefficients by 8 to 79 μV/K, while it gave another, Fe₂VAl, a false gap of about 1 eV. In later tests with the DFT code on ScAs and WSi₂, whose bands overlap by over 1 eV, it had the right signs, and missed their small coefficients by up to 7 μV/K. In our tests on 16 doped crystals with gaps under 1 eV in r²SCAN, it missed 66 measured coefficients by 20 μV/K in the median, and nine in ten by under 70. Our checks add no k-points between the lines that a note describes, so a value can occasionally be off by several times what they show, above all where many bands cross near an edge, as in a supercell."}, "notes": ["Each mass is that of one parabolic band with as many holes and the same conductivity or Seebeck coefficient. Those are of the holes alone, and count the undoped crystal's own among them.", "The values without an axis are for grains of all orientations side by side.", "While one sign of carrier conducts, the coefficient depends on how the relaxation time changes with energy, and not on its length. The second set of values has scattering in proportion to the density of states, which in doped crystals missed measurements by more, nearly always falling short, and sometimes had the wrong sign.", "The highest power factor is sought among the dopings of 10¹⁷ to 10²¹ per cm³ that give the coefficient the carriers' own sign, and leave the Fermi level within 0.5 eV of the gap.", "Doping only moves the Fermi level in the static crystal's bands, which is crude at 10²¹ per cm³. Phonon drag and polarons are left out, and whether the crystal can be so doped or so heated isn't calculated.", "The remaining notes are on the crystal's structure and ground state.", "The ground state's band edges weren't searched for again with spin–orbit coupling, so its gap with that may be too wide. The ground state's two gaps alone don't show whether spin–orbit coupling has inverted the bands.", "Without spin–orbit coupling, the gap in r²SCAN+rVV10 of a compound of Pb, Bi or Po can be far wider than the real one, as it is in PbTe and Bi₂Te₃.", "With spin–orbit coupling a gap in r²SCAN+rVV10 is usually too narrow, unless the bands are inverted, so it needn't be nearer the real one than the gap without."], "caution": "Some of these results are doubtful; see the notes after them.", "values": {"net_doping_per_cm3": [1e+18, 1e+19, 1e+20, 1e+21], "seebeck_coefficient_microvolt_per_K": {"300 K": [220, 256, 111, 32], "600 K": [37, 128, 176, 59], "900 K": [14, 41, 171, 89]}, "seebeck_coefficient_with_scattering_by_density_of_states_microvolt_per_K": {"300 K": [46, 156, 43, -24], "600 K": [-103, -49, 84, -11], "900 K": [-106, -99, 5, 7]}, "seebeck_coefficient_by_axis_microvolt_per_K": {"a": {"300 K": [198, 254, 109, 28], "600 K": [11, 104, 172, 54], "900 K": [-9, 17, 157, 82]}, "c": {"300 K": [350, 262, 116, 44], "600 K": [250, 277, 195, 78], "900 K": [200, 219, 234, 111]}}, "conductivity_over_relaxation_time_1e18_per_ohm_m_s": {"300 K": [0.36, 1.8, 13, 59], "600 K": [2.5, 2.8, 10, 55], "900 K": [6.0, 6.1, 9.7, 49]}, "conductivity_over_relaxation_time_by_axis_1e18_per_ohm_m_s": {"a": {"300 K": [0.46, 2.2, 16, 68], "600 K": [3.4, 3.6, 13, 63], "900 K": [8.1, 8.0, 12, 56]}, "c": {"300 K": [0.15, 0.9, 6.8, 40], "600 K": [0.83, 1.1, 5.7, 37], "900 K": [2.0, 2.2, 5.3, 34]}}, "undoped_seebeck_coefficient_microvolt_per_K": {"300 K": 66, "600 K": 26, "900 K": 11}, "undoped_seebeck_coefficient_with_scattering_by_density_of_states_microvolt_per_K": {"300 K": -81, "600 K": -108, "900 K": -107}, "undoped_seebeck_coefficient_by_axis_microvolt_per_K": {"a": {"300 K": 36, "600 K": 0, "900 K": -12}, "c": {"300 K": 296, "600 K": 244, "900 K": 197}}, "undoped_conductivity_over_relaxation_time_1e18_per_ohm_m_s": {"300 K": 0.3, "600 K": 2.5, "900 K": 6.1}, "undoped_conductivity_over_relaxation_time_by_axis_1e18_per_ohm_m_s": {"a": {"300 K": 0.4, "600 K": 3.4, "900 K": 8.1}, "c": {"300 K": 0.1, "600 K": 0.8, "900 K": 2.0}}, "undoped_carriers_of_each_sign_per_cm3": {"300 K": 8.9e+17, "600 K": 1e+19, "900 K": 3e+19}, "fermi_level_below_the_valence_band_top_eV": {"300 K": [-0.06, 0.0, 0.08, 0.29], "600 K": [-0.09, -0.06, 0.05, 0.27], "900 K": [-0.12, -0.1, -0.01, 0.24]}, "conductivity_mass_in_electron_masses": {"300 K": [0.16, 0.16, 0.22, 0.48], "600 K": [0.24, 0.24, 0.28, 0.52], "900 K": [0.33, 0.33, 0.36, 0.58]}, "seebeck_mass_in_electron_masses": {"300 K": [0.72, 0.75, 0.88, 1.1], "600 K": [0.87, 0.87, 0.9, 1.0], "900 K": [0.94, 0.95, 0.96, 1.1]}, "highest_power_factor_over_relaxation_time_1e10_W_per_m_K2_s": {"300 K": 17, "600 K": 34, "900 K": 47}, "doping_at_that_power_factor_per_cm3": {"300 K": 6e+19, "600 K": 2e+20, "900 K": 4e+20}, "seebeck_coefficient_at_that_power_factor_microvolt_per_K": {"300 K": 143, "600 K": 149, "900 K": 139}, "gap_of_these_bands_eV": 0.12}, "structure": {"cell": {"a": 8.737, "c": 31.327}, "sites": [["Bi", "18h", 0.1659, 0.8341, 0.7316], ["Sb", "6c", 0, 0, 0.3972], ["Te", "3a", 0, 0, 0], ["Te", "6c", 0, 0, 0.2126], ["Te", "9e", 0.5, 0, 0], ["Te", "18h", 0.162, 0.838, 0.5481]], "relaxed_in": "r²SCAN+rVV10", "starting_structure": "an ordered model of a disordered alloy, made by putting other elements into a structure from the Materials Project or the Crystallography Open Database and relaxing it with the learned potential PET-OMat"}, "ground_state": {"method": "r²SCAN+rVV10", "program": "dft", "energy_above_hull_meV_per_atom": 0, "magnetic_order": "none"}, "notes_on_the_results": {"notes": ["The bands are r²SCAN's, corrected by a fit to HSE06's own levels at 34 k-points. Near the edges the fit misses a point that is left out of it by about 3 meV, on average.", "The bands have a gap of 0.12 eV, against a gap of 0.09 eV in r²SCAN with spin–orbit coupling. A narrow gap or an overlap can change much with the method, and these results with it. HSE06 was made self-consistent on a thin k-mesh, which can widen a narrow gap by about 0.05 eV.", "Within 0.3 eV of their top, the valence bands have maxima at a point near k = (0.17, 0, 1.17) (6 valleys), at the zone-boundary point k = (0, 0, 1.5) (one valley, 0.28 eV lower) and at a point near k = (0.23, 0.25, 0.04) (6 valleys, 0.30 eV lower). Here k is in the reciprocal axes of the conventional cell. Valleys with a barrier of under 15 meV between them count as one. Where two bands cross, the interpolation can make the crossing look like a valley.", "The sums count the calculated bands' states within 1.2 eV of the band edges, with BoltzTraP2's limit on the Fermi function's argument (fd._FD_XMAX) set to 60. For the second set, our script finds the mean squared velocity at each energy in bins of 0.005 meV, on up to eight randomly shifted k-meshes.", "BoltzTraP2 interpolated the bands from 917 k-points that symmetry leaves distinct, and misses further points near the edges by about 1 meV. The crystal's lattice planes lie up to 10.4 Å apart, so each k-point near a band edge was put on a line of 12 across the zone, at right angles to those planes. As a check, the sums were repeated with lines of half as many, and with a Fourier series that is smoother from one line to the next, and on a coarser mesh of the interpolated bands, each time with other random shifts. That changes the given tables of Seebeck coefficients and conductivities by 2% or less, with a coefficient's size taken as at least 86 μV/K and at most 500.", "The undoped crystal's own electrons and holes change the coefficient by 10 μV/K or more up to 10¹⁸ per cm³ at 300 K, up to 10¹⁹ at 600 K and up to 10²⁰ at 900 K, and the second set's often at heavier doping and lower temperature too. Those values hang on the gap, and on giving electrons and holes the same relaxation time.", "The undoped values hang on the gap, and the coefficient above all on the assumption that electrons and holes have the same relaxation time. At 300, 600 and 900 K the two sets disagree even in its sign, so the bands alone don't settle it."]}, "run_times": {"this_property": ["r²SCAN single point (20 atoms, 16 k-points): 9 s on 4 vCPUs (AMD EPYC).", "r²SCAN single point (20 atoms, 108 k-points): 12 s on 16 vCPUs (AMD EPYC).", "r²SCAN single point with band energies, 2 runs (20 atoms, 36 k-points): 12 s (bands at 14 k-points) and 15 s (bands at 39 k-points) on 16 vCPUs (AMD EPYC).", "r²SCAN+SOC single point with band energies, 24 runs (20 atoms, 36 k-points): from 22 s (bands at 4 k-points) to 9.8 min (bands at 48 k-points) on 16 vCPUs, summing to 61 min.", "Gaussian-process model of a hybrid's correction to the bands, 3 runs: 1 to 2 s each on 4 vCPUs (AMD EPYC), summing to 5 s.", "HSE06+SOC single point with band energies, 5 runs (20 atoms, 2×2×2 k-mesh, bands at 6 k-points, light settings): 2.7 to 3.9 min each on 32 vCPUs (AMD EPYC), summing to 17 min.", "BoltzTraP2, band interpolation and Boltzmann transport, 4 runs (20 atoms, 15 bands): from 19 s to 45 s (both of those: 917 irreducible k-points) on 4 vCPUs (AMD EPYC), summing to 2.2 min.", "BoltzTraP2, band interpolation and search for valleys (20 atoms, 15 bands, 259 irreducible k-points): 7 s on 4 vCPUs (AMD EPYC).", "Together these used 26 vCPU-hours."]}}